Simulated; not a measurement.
{"formula": "BaRhZn", "space_group": "P-6m2", "property": "electric field gradients and quadrupole couplings", "method": {"name": "r²SCAN", "program": "dft", "known_error": "In our tests on 74 crystals, 83 quadrupole couplings of various elements lay typically 10% from the measured ones, and within 25% four times in five, though small ones can be far off."}, "notes": ["The gradients are for atoms at rest. Vzz is the tensor's principal value of largest size. A coupling is the size of eQVzz/h, for the isotope's tabulated quadrupole moment Q (Stone, IAEA, INDC(NDS)-0833, 2021)."], "caution": "Some of these results are doubtful; see the notes after them.", "values": {"sites": {"Ba": {"Vzz_1e21_V_per_m2": -11.7, "asymmetry": 0.0, "isotope": "137Ba", "quadrupole_coupling_size_MHz": 66.8, "highest_NQR_line_MHz": 33.4}, "Rh": {"Vzz_1e21_V_per_m2": 4.54, "asymmetry": 0.0}, "Zn": {"Vzz_1e21_V_per_m2": 8.41, "asymmetry": 0.0, "Vzz_axis": "along c", "isotope": "67Zn", "quadrupole_coupling_size_MHz": 24.8, "highest_NQR_line_MHz": 7.44}}}, "structure": {"cell": {"a": 4.324, "c": 4.694}, "sites": [["Ba", "1a", 0, 0, 0], ["Rh", "1d", "1/3", "2/3", 0.5], ["Zn", "1f", "2/3", "1/3", 0.5]], "relaxed_in": "r²SCAN", "starting_structure": "a calculated one from the Alexandria database"}, "ground_state": {"method": "r²SCAN", "program": "dft", "energy_above_hull_meV_per_atom": 73, "magnetic_order": "none"}, "notes_on_the_results": {"notes": ["At Ba and Rh, a coarser mesh of k-points may change the gradient by up to a quarter, or by 0.04 × 10²¹ V/m² where it is small.", "The remaining notes are on the crystal's structure and ground state.", "Another structure of this formula, one from Alexandria in space group P4/nmm, lies 38 meV per atom below the crystal."]}, "run_times": {"this_property": ["r²SCAN single point with electric field gradients (3 atoms, 16,224 k-points): 9 s on 16 vCPUs (AMD EPYC).", "r²SCAN single point with electric field gradients (3 atoms, 6,498 k-points): 46 s on 4 vCPUs (Intel Xeon).", "Together these used 5.5 vCPU-minutes."]}}